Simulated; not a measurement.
{"formula": "Zr", "space_group": "Im-3m", "property": "electron–phonon coupling and superconductivity", "method": {"name": "An attempt at harmonic phonons and their coupling to the electrons by linear response in r²SCAN, without spin–orbit coupling", "program": "dft", "known_error": "In our tests, several metals that have been made had an imaginary phonon in PBEsol, and of the 48 that didn't, three had one in r²SCAN."}, "notes": ["The remaining notes are on the crystal's structure and ground state.", "A real form can lie above another if it is made at high pressure or temperature. DFT can also misrank two forms, as r²SCAN puts rutile above anatase, and hcp Co above bcc."], "structure": {"cell": {"a": 3.579}, "sites": [["Zr", "2a", 0, 0, 0]], "relaxed_in": "r²SCAN", "starting_structure": "a calculated one from the Materials Project"}, "values": {"electron_phonon_coupling_lambda": null, "superconducting_temperature_K": null}, "ground_state": {"method": "r²SCAN", "program": "dft", "energy_above_hull_meV_per_atom": 131, "magnetic_order": "none"}, "notes_on_the_results": {"notes": ["No value is given. In r²SCAN it has an imaginary harmonic phonon, of 5.4i meV at q = (0.2, 0.2, 0) in the reciprocal axes of the cell that is given. The crystal may distort, or be held by its atoms' own motion, or the functional may be wrong. In that phonon, Zr has 100% of the atoms' mean square displacement. Of the mean square motion between Zr and its nearest neighbours (Zr), nearly all is across the bonds. The run stops at the first phonon past about 2.5i meV, so any that it hadn't reached may be more strongly imaginary.", "The remaining notes are on the crystal's structure and ground state.", "Another structure of this formula, a measured one (COD 9008523) in space group P6_3/mmc, lies 119 meV per atom below the crystal."]}, "run_times": {"this_property": ["r²SCAN single point (1 atom, 8×8×8 k-mesh): 5 s on 4 vCPUs (AMD EPYC).", "r²SCAN relaxation, 2 runs (1 atom, 4 steps): 6 s (16×16×16 k-mesh) and 10 s (21×21×21 k-mesh) on 4 vCPUs (AMD EPYC).", "r²SCAN DFPT electron–phonon coupling with its ground state, Boltzmann resistivity and Eliashberg equations, stopped early after an imaginary phonon (1 atom, 15×15×15 k-mesh, 5×5×5 q-mesh): 39 s on 16 vCPUs (AMD EPYC).", "Together these used 12 vCPU-minutes."]}}